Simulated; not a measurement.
{"formula": "MnV2O6", "space_group": "C2/m", "property": "Bader charges", "method": {"name": "r²SCAN+U (U = 1.7 eV on Mn and 1 eV on V), with Bader's analysis of the density", "program": "our DFT code", "known_error": "In our tests on over 100 crystals, our DFT code's and VASP's mean charges of an element differed by 0.01 e in the median, and by about 0.3 e at most, in perchlorates, where our DFT code's match a calculation with all the electrons."}, "notes": ["Sites are numbered by element in the order of the structure's list, and are given only where an element's atoms differ by 0.05 e or more.", "A Bader charge is not an oxidation state: in a salt it's usually smaller, and in an alloy it also counts how the atoms share the space.", "Our own script averages the atoms' charges, and gives any maximum of the density on a bond between two like atoms of a non-metal or metalloid to those atoms.", "The remaining notes are on the crystal's structure and ground state.", "In our tests on oxides of divalent Mn or Ni, the gap in r²SCAN with a U was mostly too narrow, by up to 1.8 eV.", "r²SCAN+U can choose the wrong magnetic order, or give one to a crystal that really has none."], "caution": "The crystal's structure or ground state is in some doubt; see the notes after the results.", "structure": {"cell": {"a": 9.324, "b": 3.505, "c": 6.741, "beta": 112.88}, "sites": [["Mn", "2a", 0, 0, 0], ["V", "4i", 0.1891, 0, 0.6483], ["O", "4i", 0.0328, 0, 0.7125], ["O", "4i", 0.3062, 0, 0.435], ["O", "4i", 0.3439, 0, 0.8837]], "relaxed_in": "r²SCAN+U (U = 1.7 eV on Mn and 1 eV on V)", "starting_structure": "a measured one from the Crystallography Open Database"}, "values": {"mean_charges_e": {"Mn": 1.67, "V": 2.34, "O": -1.06}, "charges_of_unlike_sites_e": {"O1": -1.01, "O2": -1.12, "O3": -1.04}, "mean_basin_volumes_Å3": {"Mn": 9.8, "V": 6.6, "O": 13.1}}, "ground_state": {"method": "r²SCAN+U", "program": "our DFT code", "energy_above_hull_meV_per_atom": 0, "magnetic_order": "ferromagnetic", "kind_of_order_is_decided_in_this_method": false}, "notes_on_the_results": {"notes": ["The remaining notes are on the crystal's structure and ground state.", "The magnetic order is undecided, since the lowest states are too close to rank with confidence.", "The gap depends on the order: in r²SCAN+U and on the same k-points, another state, with opposed spins and no net moment, has a gap that is 0.29 eV wider."]}, "run_times": {"this_property": ["Our DFT code, r²SCAN+U single point with Bader charges (9 atoms, 450 k-points, spin-polarised): 28 s on 16 vCPUs (Intel Xeon)."]}}